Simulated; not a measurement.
{"formula": "Y2OS", "space_group": "P4/nmm", "property": "electric field gradients and quadrupole couplings", "method": {"name": "r²SCAN", "program": "dft", "known_error": "In our tests on 74 crystals, 83 quadrupole couplings of various elements lay typically 10% from the measured ones, and within 25% four times in five, though small ones can be far off."}, "notes": ["The gradients are for atoms at rest. Vzz is the tensor's principal value of largest size. A coupling is the size of eQVzz/h, for the isotope's tabulated quadrupole moment Q (Stone, IAEA, INDC(NDS)-0833, 2021). A site's number counts its element's sites in the structure's order."], "caution": "Some of these results are doubtful; see the notes after them.", "structure": {"origin_choice": 2, "cell": {"a": 3.896, "c": 10.857}, "sites": [["Y", "2c", 0.25, 0.25, 0.0992], ["Y", "2c", 0.25, 0.25, 0.6127], ["O", "2a", 0.75, 0.25, 0], ["S", "2c", 0.25, 0.25, 0.3626]], "relaxed_in": "r²SCAN", "starting_structure": "a calculated one from the Alexandria database"}, "values": {"sites": {"Y1": {"Vzz_1e21_V_per_m2": 3.55, "asymmetry": 0.0}, "Y2": {"Vzz_1e21_V_per_m2": 0.48, "asymmetry": 0.0}, "O": {"Vzz_1e21_V_per_m2": 1.24, "asymmetry": 0.0, "Vzz_axis": "along c", "isotope": "17O", "quadrupole_coupling_size_MHz": 0.767, "highest_NQR_line_MHz": 0.23}, "S": {"Vzz_1e21_V_per_m2": 1.29, "asymmetry": 0.0, "isotope": "33S", "quadrupole_coupling_size_MHz": 2.16, "highest_NQR_line_MHz": 1.08}}}, "ground_state": {"method": "r²SCAN", "program": "dft", "energy_above_hull_meV_per_atom": 90, "magnetic_order": "none"}, "notes_on_the_results": {"notes": ["By Löwdin's projections, O's p orbital along the axis of Vzz holds 1.66 electrons, and the two across it 1.66 each on average. These counts move charge from anions to cations, so they compare only between sites with like neighbours, and to about 0.03 electron. In our tests an imbalance of under 0.2 electron followed the gradient poorly.", "At Y1, Y2 and S, a coarser mesh of k-points may change the gradient by up to a quarter, or by 0.04 × 10²¹ V/m² where it is small.", "The remaining notes are on the crystal's structure and ground state.", "The ground state's bands, in r²SCAN, touch or overlap only slightly, and that functional can close a real gap."]}, "run_times": {"this_property": ["r²SCAN single point with electric field gradients (8 atoms, 2,420 k-points): 9 s on 16 vCPUs (AMD EPYC).", "r²SCAN single point with electric field gradients (8 atoms, 1,152 k-points): 19 s on 4 vCPUs (AMD EPYC).", "r²SCAN single point (8 atoms, 588 k-points): 16 s on 4 vCPUs (AMD EPYC).", "Together these used 4.7 vCPU-minutes."]}}